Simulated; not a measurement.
{"material": "amorphous SiO₂/largely crystalline HfO₂ with an oxide layer of 50% Ga and 50% Sn, at 3.6×10¹⁴ cations/cm²", "family": "thinner and thicker dipole layers between amorphous silica and largely crystalline hafnia", "design": {"dopant": "Sn", "codopant": "Ga", "share": 50, "cations": 4}, "added_cations_1e14_per_cm2": {"Ga": 1.81, "Sn": 1.81}, "method": "Learned potentials made this structure. NEP89 quenched the two films, and PET-MAD relaxed them, and then, with every mass set to 25 u, melted the middle of the stack at 5000 K, held it at 3200 K for 4.5 ps, cooled it to 1400 K in 9 ps and then to 100 K, and relaxed it. r²SCAN at 500 eV (PAW, Γ point, dipole correction) then relaxed it for up to 12 steps, towards 0.12 eV/Å. Atoms tagged 0 stayed where the potentials put them, and those tagged 2 moved as one body. The undoped stacks' and crystalline oxides' values were calculated beforehand in the DFT code, with the same PAW files. A threshold shift is the vacuum step of a blank, which is the same stack with a layer of HfO₂, less this stack's. The blank's layer has as many cations as this one. What HSE06 adds to the blank is taken from a blank with eight. No cell was tested for whether bonds still join the silica to the hafnia.", "check_against_measurements": "At this dose the method failed its check. With La, Al and Y, mean shifts from the blank were 0.165 V off, where predicting no shift gives 0.166, though the three came out in the measured order. From the stack with no layer, which wasn't the check's zero, they were 0.05 V off. The measured values were interpolated or scaled from other doses, and the other elements and quantities are unchecked at this one. No measured shift was compared for Ga. No measured shift was compared for Sn.", "limits": "There is no silicon channel, gate metal or fixed charge, and the layer was put at the interface by hand. The potentials have no explicit long-range electrostatics. PET-MAD's energies favour large dipoles more than r²SCAN's do, so it probably exaggerates differences between layers. The slab's free faces can set its gap. The melt's height is fixed by an assumed volume for each oxide, which the added thickness mostly repeats.", "note": "This is one small glass. Its step scatters from glass to glass by 0.6 to 1.2 V, depending on the layer, so only the mean of many is a prediction. A state's shares are as the DFT code divides it among the atoms, and another division would give other shares.", "zero_of_the_shifts": "The blank only adds HfO₂ to HfO₂, which should shift nothing, yet its vacuum step lies 0.21 ± 0.05 V from that of the stack with no layer, for an unknown cause. So the zero of these shifts is unsure by about that much, and those from the blank were mostly more negative than the measured ones.", "threshold_shift_of_all_cells_V": {"mean": 0.028, "standard_error": 0.079, "cells": 119, "mean_from_the_stack_with_no_layer": 0.277}, "r2SCAN": {"vacuum_step_hafnia_less_silica_eV": -1.352, "slab_gap_eV": 3.577, "highest_filled_state_shares": {"Si": 0.0, "O": 0.94, "Hf": 0.01, "Sn": 0.0, "Ga": 0.05}, "lowest_empty_state_shares": {"Si": 0.03, "O": 0.58, "Hf": 0.05, "Sn": 0.3, "Ga": 0.04}, "threshold_shift_V": 0.172, "largest_force_left_eV_per_angstrom": 0.099, "dopants": {"Ga": {"effective_coordination_number": 3.84, "oxygen_bond_angstrom": 1.834, "share_of_its_oxygens_on_Si": 0.0, "share_of_its_oxygens_on_Hf": 0.71}, "Sn": {"effective_coordination_number": 4.35, "oxygen_bond_angstrom": 1.975, "share_of_its_oxygens_on_Si": 0.44, "share_of_its_oxygens_on_Hf": 0.56}}, "Si_O_Si_bridges": 46, "oxygens_on_one_Si": 4, "O_O_bonds": 0}, "structure_from_the_learned_potentials": {"cell_angstrom": [10.5, 10.5, 28.0], "elements": "Si O O O O O O O O O Si Si O Si O O O O O Si O O Si Si Si O O Si O O O O O Si Si Si Si O O O Si O Si O O Si O Si O O O O O O O Si Si O O Si O Si Si O O Si O O O O O Si Hf Hf O Hf Hf O O O Hf O Hf O O O O O O O O O O O Hf Hf O O O O O O O O O O O Hf O O O Hf O Hf Hf O Hf O O Hf O Hf Hf O O Hf O O Hf O O Hf Hf O Hf O O O Hf O Hf O O Hf Sn Ga O Sn Ga O O O O O O", "tags": "01001000000011111010000110011010001111010101011010101011001001100001111011121212221222222221112211222112122112121211121212221112211121211112122111111111111", "positions_angstrom": [[1.001, 0.464, 6.347], [0.85, 9.268, 10.027], [0.733, 9.462, 5.72], [10.414, 1.648, 6.005], [2.811, 8.735, 11.823], [9.079, 9.995, 8.684], [3.467, 5.588, 7.559], [7.79, 6.24, 5.359], [2.524, 7.428, 5.734], [0.857, 7.606, 7.672], [3.625, 1.691, 6.81], [9.263, 5.832, 5.942], [9.534, 1.83, 12.496], [4.269, 9.397, 11.784], [7.062, 1.13, 12.212], [7.828, 3.818, 12.397], [7.149, 6.39, 11.809], [1.061, 4.887, 7.908], [1.048, 0.14, 12.243], [0.24, 6.236, 8.302], [2.949, 3.075, 7.297], [9.174, 3.035, 8.038], [0.988, 7.881, 6.069], [7.17, 4.857, 11.274], [2.186, 4.054, 11.252], [4.939, 6.402, 5.411], [7.831, 2.153, 5.981], [0.355, 1.49, 11.64], [0.058, 6.416, 9.884], [4.55, 7.909, 7.491], [4.847, 1.91, 10.451], [6.599, 3.22, 8.038], [0.977, 0.293, 7.953], [2.572, 4.368, 8.171], [8.124, 2.258, 11.861], [0.064, 10.391, 9.185], [0.32, 6.366, 11.489], [7.496, 8.863, 10.506], [10.41, 6.859, 5.349], [4.387, 0.001, 12.948], [3.802, 6.824, 6.526], [7.994, 2.337, 10.247], [9.294, 2.764, 6.415], [7.87, 4.802, 9.812], [5.089, 1.95, 6.143], [6.495, 7.691, 11.048], [2.748, 4.071, 9.731], [7.906, 3.385, 9.016], [1.127, 2.887, 11.538], [3.947, 0.714, 8.044], [5.233, 2.582, 13.311], [9.305, 6.053, 7.566], [10.43, 1.183, 10.122], [6.349, 5.993, 7.521], [1.706, 5.522, 11.67], [4.843, 2.968, 11.716], [7.565, 9.588, 9.015], [6.233, 4.165, 5.584], [0.455, 7.859, 12.113], [6.339, 5.727, 5.914], [6.504, 0.295, 8.789], [4.966, 0.652, 9.355], [1.276, 9.147, 11.586], [2.498, 0.951, 5.899], [7.126, 8.416, 7.996], [6.422, 2.822, 6.452], [9.533, 4.225, 5.689], [9.66, 5.536, 12.205], [5.69, 7.076, 9.787], [5.68, 4.244, 11.176], [4.489, 9.903, 10.252], [5.906, 7.376, 8.226], [1.784, 2.766, 18.604], [5.286, 2.763, 18.63], [7.36, 10.187, 14.788], [8.808, 7.02, 22.222], [5.357, 8.045, 18.494], [1.805, 8.275, 20.638], [3.558, 9.469, 18.984], [1.808, 0.3, 20.832], [3.557, 9.687, 21.122], [5.307, 8.275, 20.64], [4.273, 2.952, 15.194], [0.061, 5.871, 22.646], [3.557, 3.064, 22.593], [8.808, 5.548, 20.836], [0.058, 8.31, 22.594], [5.306, 3.024, 20.636], [7.054, 3.063, 22.592], [7.057, 8.313, 22.597], [3.559, 0.624, 22.646], [3.632, 6.961, 18.657], [3.565, 4.209, 19.014], [8.806, 3.86, 17.192], [3.558, 4.436, 21.122], [0.058, 9.685, 21.124], [5.428, 8.31, 12.056], [3.957, 5.076, 15.125], [0.058, 3.062, 22.591], [7.057, 0.623, 22.651], [1.808, 3.025, 20.637], [7.081, 9.488, 18.954], [0.236, 4.197, 18.968], [3.558, 5.873, 22.649], [1.96, 3.921, 16.927], [8.807, 8.275, 20.64], [5.31, 0.299, 20.832], [8.925, 2.309, 18.427], [7.915, 8.68, 16.714], [5.306, 5.55, 20.833], [5.418, 6.335, 17.045], [7.057, 9.686, 21.126], [6.829, 1.579, 18.408], [1.809, 7.02, 22.22], [7.371, 5.383, 17.461], [7.21, 5.311, 15.257], [7.09, 0.097, 16.911], [8.807, 0.299, 20.837], [5.67, 1.406, 15.685], [5.308, 1.77, 22.22], [7.063, 6.901, 18.832], [8.807, 1.771, 22.221], [5.307, 7.02, 22.222], [7.056, 5.874, 22.646], [3.561, 1.614, 18.402], [3.54, 0.094, 17.023], [10.302, 4.931, 15.091], [0.058, 0.623, 22.647], [1.809, 1.772, 22.22], [0.037, 8.915, 18.907], [9.184, 6.41, 17.544], [1.912, 8.215, 18.437], [7.056, 4.436, 21.121], [5.211, 9.468, 16.993], [0.059, 4.436, 21.121], [3.041, 1.559, 15.673], [8.858, 7.572, 14.095], [6.846, 4.184, 18.975], [8.686, 8.172, 18.501], [1.81, 5.55, 20.83], [0.142, 5.04, 17.015], [3.554, 8.314, 22.592], [8.807, 3.025, 20.638], [3.464, 5.391, 17.343], [8.87, 5.648, 14.019], [7.491, 8.346, 14.902], [2.085, 9.359, 16.842], [6.013, 0.679, 13.795], [5.466, 6.144, 15.111], [1.605, 6.475, 17.313], [0.279, 1.571, 18.625], [5.01, 3.711, 16.907], [8.823, 0.932, 17.039], [3.416, 3.572, 12.156], [5.812, 7.773, 14.57]]}, "structure_after_r2SCAN": {"cell_angstrom": [10.5, 10.5, 28.0], "elements": "Si O O O O O O O O O Si Si O Si O O O O O Si O O Si Si Si O O Si O O O O O Si Si Si Si O O O Si O Si O O Si O Si O O O O O O O Si Si O O Si O Si Si O O Si O O O O O Si Hf Hf O Hf Hf O O O Hf O Hf O O O O O O O O O O O Hf Hf O O O O O O O O O O O Hf O O O Hf O Hf Hf O Hf O O Hf O Hf Hf O O Hf O O Hf O O Hf Hf O Hf O O O Hf O Hf O O Hf Sn Ga O Sn Ga O O O O O O", "tags": "01001000000011111010000110011010001111010101011010101011001001100001111011121212221222222221112211222112122112121211121212221112211121211112122111111111111", "positions_angstrom": [[1.001, 0.464, 6.347], [0.839, 9.253, 10.031], [0.733, 9.462, 5.72], [10.414, 1.648, 6.005], [2.808, 8.732, 11.81], [9.079, 9.995, 8.684], [3.467, 5.588, 7.559], [7.79, 6.24, 5.359], [2.524, 7.428, 5.734], [0.857, 7.606, 7.672], [3.625, 1.691, 6.81], [9.263, 5.832, 5.942], [9.549, 1.86, 12.485], [4.266, 9.388, 11.78], [7.115, 1.063, 12.168], [7.815, 3.795, 12.388], [7.164, 6.393, 11.798], [1.061, 4.887, 7.908], [1.01, 0.092, 12.267], [0.24, 6.236, 8.302], [2.949, 3.075, 7.297], [9.174, 3.035, 8.038], [0.988, 7.881, 6.069], [7.203, 4.861, 11.266], [2.209, 4.028, 11.257], [4.939, 6.402, 5.411], [7.831, 2.153, 5.981], [0.368, 1.461, 11.658], [0.061, 6.409, 9.879], [4.55, 7.909, 7.491], [4.859, 1.921, 10.427], [6.599, 3.22, 8.038], [0.977, 0.293, 7.953], [2.572, 4.368, 8.171], [8.13, 2.243, 11.843], [0.065, 10.384, 9.19], [0.323, 6.333, 11.477], [7.493, 8.86, 10.504], [10.41, 6.859, 5.349], [4.403, -0.022, 12.957], [3.802, 6.824, 6.526], [7.996, 2.327, 10.231], [9.294, 2.764, 6.415], [7.91, 4.803, 9.807], [5.089, 1.95, 6.143], [6.494, 7.684, 11.044], [2.743, 4.05, 9.728], [7.906, 3.385, 9.016], [1.213, 2.816, 11.57], [3.947, 0.714, 8.044], [5.297, 2.565, 13.244], [9.305, 6.053, 7.566], [10.442, 1.169, 10.138], [6.349, 5.993, 7.521], [1.696, 5.483, 11.674], [4.876, 2.99, 11.675], [7.565, 9.588, 9.015], [6.233, 4.165, 5.584], [0.463, 7.818, 12.11], [6.339, 5.727, 5.914], [6.504, 0.295, 8.789], [4.968, 0.651, 9.349], [1.265, 9.118, 11.589], [2.498, 0.951, 5.899], [7.126, 8.416, 7.996], [6.422, 2.822, 6.452], [9.533, 4.225, 5.689], [9.652, 5.494, 12.169], [5.687, 7.074, 9.783], [5.711, 4.259, 11.125], [4.486, 9.912, 10.257], [5.906, 7.376, 8.226], [1.892, 2.744, 18.553], [5.382, 2.732, 18.583], [7.434, 10.176, 14.716], [8.921, 6.96, 22.175], [5.471, 8.039, 18.441], [1.917, 8.214, 20.591], [3.672, 9.434, 18.931], [1.92, 0.24, 20.785], [3.67, 9.626, 21.074], [5.42, 8.214, 20.593], [4.378, 2.96, 15.149], [0.173, 5.81, 22.598], [3.67, 3.004, 22.546], [8.92, 5.488, 20.789], [0.17, 8.25, 22.547], [5.418, 2.964, 20.589], [7.166, 3.002, 22.545], [7.169, 8.253, 22.55], [3.671, 0.563, 22.599], [3.75, 6.942, 18.6], [3.676, 4.184, 18.967], [8.921, 3.852, 17.149], [3.67, 4.375, 21.074], [0.17, 9.625, 21.077], [5.415, 8.292, 12.043], [4.068, 5.077, 15.09], [0.17, 3.002, 22.544], [7.169, 0.563, 22.604], [1.92, 2.965, 20.589], [7.19, 9.454, 18.901], [0.349, 4.18, 18.917], [3.671, 5.813, 22.602], [2.074, 3.908, 16.875], [8.919, 8.215, 20.593], [5.422, 0.239, 20.785], [9.02, 2.301, 18.376], [8.049, 8.698, 16.663], [5.419, 5.489, 20.786], [5.536, 6.342, 16.988], [7.169, 9.625, 21.079], [6.921, 1.55, 18.352], [1.921, 6.96, 22.173], [7.47, 5.358, 17.426], [7.304, 5.269, 15.221], [7.208, 0.109, 16.84], [8.919, 0.238, 20.79], [5.824, 1.459, 15.612], [5.42, 1.71, 22.173], [7.172, 6.878, 18.781], [8.92, 1.711, 22.174], [5.419, 6.96, 22.175], [7.168, 5.814, 22.599], [3.656, 1.59, 18.349], [3.632, 0.06, 16.974], [10.414, 4.885, 15.043], [0.17, 0.563, 22.6], [1.921, 1.712, 22.172], [0.151, 8.888, 18.87], [9.288, 6.392, 17.479], [2.019, 8.183, 18.386], [7.168, 4.376, 21.074], [5.323, 9.482, 16.934], [0.171, 4.376, 21.074], [3.177, 1.548, 15.633], [8.987, 7.524, 14.102], [6.956, 4.142, 18.929], [8.799, 8.144, 18.444], [1.923, 5.49, 20.782], [0.253, 5.019, 16.97], [3.666, 8.254, 22.544], [8.919, 2.964, 20.59], [3.573, 5.376, 17.296], [8.957, 5.604, 14.017], [7.619, 8.346, 14.86], [2.2, 9.314, 16.786], [6.057, 0.657, 13.748], [5.577, 6.147, 15.069], [1.705, 6.455, 17.288], [0.376, 1.566, 18.576], [5.12, 3.706, 16.87], [8.93, 0.956, 16.961], [3.473, 3.62, 12.147], [5.942, 7.768, 14.519]]}, "run_times": ["melt and quench of 2 cells with the learned potential PET-MAD, 64 runs (155 atoms): 1,915 to 4,981 s each on 4 vCPUs (AMD EPYC, Intel Xeon).", "r²SCAN relaxation, 128 runs (155 atoms): 108 to 999 s each on 16 vCPUs (AMD EPYC, Intel Xeon).", "HSE06 single point, 4 runs (155 atoms): 549 to 798 s each on 16 vCPUs (AMD EPYC, Intel Xeon)."]}